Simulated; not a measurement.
{"formula": "Ca2Ge", "space_group": "Fm-3m", "property": "point defect", "of": {"defect": "interstitial Ge"}, "method": {"name": "HSE06 supercell at one k-point, with the atoms held where r²SCAN left them after a search in PBEsol, and corrected for its size", "program": "VASP 6.6.1, with our DFT code for the band gap and the permittivities, and pydefect 0.10.1 for the correction"}, "notes": ["Each charge's spin was chosen at a k-point that splits degenerate levels, and in PBEsol unless another came close there, so a higher one may be the true one. Only the nearest neighbours are listed, so longer bonds may be left out."], "caution": "Some of these results are doubtful; see the notes after them.", "structure": {"cell": {"a": 7.172}, "sites": [["Ca", "8c", 0.25, 0.25, 0.25], ["Ge", "4a", 0, 0, 0]], "relaxed_in": "r²SCAN", "starting_structure": "a calculated one from the Materials Project"}, "values": {"host_band_gap_eV": 1.03, "stable_charges": [2, 1, 0], "further_charges_may_be_stable": true, "transition_levels": [{"charges": "+2/+1", "above_valence_band_eV": 0.62, "below_conduction_band_eV": 0.41}, {"charges": "+1/0", "above_valence_band_eV": null, "below_conduction_band_eV": null}]}, "ground_state": {"method": "r²SCAN", "program": "our DFT code", "energy_above_hull_meV_per_atom": 0, "magnetic_order": "none"}, "notes_on_the_results": {"notes": ["Charges from +4 to 0 were calculated, in a supercell of 48 atoms whose images lie 12.4 Å apart. There, at one mean-value k-point, away from Γ, VASP relaxed 19 defect structures with PBEsol, and then, with r²SCAN, the best at each charge that the defect held. A relaxation stops, often at its first step in the second functional, once it is predicted to gain under 4 meV more in the first or 8 meV in the second, and that gain is counted. One that runs out of steps may have up to 50 meV left. The size correction (after Kumagai and Oba) uses a static permittivity of 15.9.", "VASP then ran HSE06 on three of the defect's structures and on the perfect cell, with the atoms held. Those are the states that were stable in r²SCAN or might become so, and the hybrid hasn't tested any other charge. The valence-band top is the perfect cell's highest level, moved by r²SCAN's step from its k-point to the true top, and the gap of 1.0 eV is HSE06's by our DFT code.", "A carrier that is widely spread in r²SCAN isn't shown to be localised in the hybrid. In so small a cell its exchange with itself and the size correction then make its level too deep, so that isn't settled.", "As the Fermi level rises through the gap, the defect's charge goes from +2 to +1, then 0. (+2/+1) lies 0.62 eV above the valence-band top and 0.41 eV below the conduction-band bottom. (+1/0) isn't settled, and came out 0.87 eV above the valence-band top and 0.16 eV below the conduction-band bottom. No negative state was found to be stable in the gap.", "Counting from the valence-band top, the study from r²SCAN's energies, in the same gap, has (+2/+1) at 0.61 eV; (+1/0) at 0.88 eV.", "At a charge of +2, it has 8 Ca at 3.16 Å and 6 Ge at 3.52 Å. At a charge of +1, with one unpaired electron and 35% of the atoms' spin on one Ge, it has 8 Ca at 3.07 to 3.23 Å and 6 Ge at 3.28 to 3.70 Å. At a charge of 0, with two unpaired electrons and 40% of the atoms' spin on one Ge, it has 8 Ca at 3.02 to 3.22 Å and 3 Ge at 3.11 to 3.65 Å.", "No run was made at a negative charge, since the search stops where PBEsol shows no level of the defect's own for more electrons, so such a state isn't ruled out.", "In r²SCAN another spin lay about as low at a charge of 0. The hybrid wasn't run with that spin, so such a charge may be more stable than it seems here.", "The remaining notes are on the crystal's structure and ground state.", "At its size, the gap in r²SCAN is typically 20 to 40% too narrow, by our tests, and can be under half the real one."], "on_the_method": {"known_error": "This sort of defect wasn't checked systematically, but donors' levels deeper than 0.1 eV were 0.3 eV from measured ones on average, and anion vacancies' 0.5 eV."}}, "run_times": {"this_property": ["Our DFT code, r²SCAN single point (3 atoms, 5×5×5 k-mesh): 4 s on 4 vCPUs (Intel Xeon).", "Our DFT code, HSE06 single point with band energies (3 atoms, 6×6×6 k-mesh, bands at 2 k-points): 12 s on 16 vCPUs (Intel Xeon).", "Our DFT code, r²SCAN single point with band energies (3 atoms, 6×6×6 k-mesh, bands at 4 k-points): 5 s on 4 vCPUs (Intel Xeon).", "Our DFT code, r²SCAN DFPT Γ-point phonons, permittivity and Born charges with their ground state (3 atoms, 6×6×6 k-mesh, further k-points of its own for the field's response): 25 s on 4 vCPUs (Intel Xeon).", "pydefect, finite-size charge corrections, 18 runs: 1 to 3 s each on 4 vCPUs, summing to 34 s.", "Its runs, timed or not, include those on the perfect crystal, and the semilocal search for the defect's structures."]}}